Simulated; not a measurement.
{"formula": "PdN2", "space_group": "Pa-3", "property": "lattice thermal conductivity", "of": {"temperature_K": 300}, "method": {"name": "the phonons' Boltzmann equation with three-phonon, four-phonon and isotope scattering but none by electrons, and wave-like tunnelling between branches, on forces from r²SCAN", "program": "The DFT code, phono3py 4.13 and FourPhonon 1.3, with our own scripts for the force constants", "known_error": "In our test of r²SCAN near 300 K on 44 crystals that are bonded in three dimensions, it lay typically 13% above single crystals' measured values and 50% above polycrystals', and one in ten was off by a factor of 2. None of those was a metal or a magnet, or held hydrogen."}, "notes": ["The conductivity is a mean over directions, for the perfect lattice as it is at 0 K, whether or not that survives to this temperature.", "The force constants were fitted to the forces in 62 randomly displaced supercells, without the long-range forces of Born charges, which need a gap.", "In r²SCAN the crystal has no gap, or one of under 0.1 eV. Heat that electrons carry, which is most of a good metal's, is left out, and so is their scattering of phonons. In our test, InAs, InSb and black phosphorus, whose calculated gaps are under 0.1 eV, came within 13% of their measured conductivities. Cu, TiC and θ-TaN came within 15% of the lattice's part in published calculations that have that scattering, but W was 4 times as high. Al was about 2 to 3.5 times as high as published even without it. TiN, HfN, TaC and NbC, which were checked for their high values, were 4 to 9 times as high as published lattice parts.", "The strongest bonds set the cubic forces' share, which says little of a loosely held atom.", "The carriers' medians are weighted by the heat that each mode carries, and that of the free path needn't be the product of the other two. These medians follow whichever modes still carry the heat, so more scattering can raise them.", "Branches are counted from the lowest at each wavevector.", "The phonons' mesh has 729 wavevectors, and a listed mode's share of the heat is that of all its equivalent wavevectors together. The modes nearest Γ also stand for the longer waves that the mesh misses, so their shares, and those of the lowest frequencies, depend on the mesh.", "Tunnelling between branches is in the conductivity, and is left out of the shares of the heat and of the medians.", "The grains' walls are taken to scatter every phonon.", "The heat capacity and the diffusivity too are the vibrations' alone.", "The supercells' electrons are smeared by 0.2 eV, which weakens any anomaly that comes from the Fermi surface.", "Wavevectors q are in the reciprocal axes of the conventional cell."], "caution": "The crystal's structure or ground state is in some doubt; see the notes after the results.", "values": {"conductivity_W_per_m_K": 15, "isotopically_pure_conductivity_W_per_m_K": 16, "conductivity_in_100_nm_grains_W_per_m_K": 10, "frequency_below_which_heat_is_carried_in_100_nm_grains_cm-1": {"50%": 99, "90%": 146}, "percent_of_heat_by_the_lowest_three_branches_in_100_nm_grains": 66, "lattice_thermal_diffusivity_mm2_per_s": 5.1, "isochoric_heat_capacity_MJ_per_m3_K": 2.91, "heat_carriers": {"median_free_path_nm": 34, "median_speed_km_per_s": 2.5, "median_lifetime_ps": 12, "percent_of_heat_capacity_that_carries_half_the_heat": 3.1}, "frequency_below_which_heat_is_carried_cm-1": {"50%": 90, "90%": 132}, "percent_of_heat_by_frequency_cm-1": {"0 to 20": 7, "20 to 40": 9, "40 to 60": 10, "60 to 80": 12, "80 to 100": 24, "100 to 120": 20, "120 to 140": 10, "140 to 160": 2, "160 to 180": 1, "over 180": 5}, "percent_of_heat_by_branch": {"1": 34, "2": 20, "3": 20, "4": 8, "5": 7, "6": 1, "7 to 36": 10}, "modes_that_carry_the_most_heat": [{"branch": 2, "at": "q = (1/9, 0, 0)", "equivalent_wavevectors": 6, "frequency_cm-1": 18, "speed_km_per_s": 2.4, "lifetime_ps": 220, "percent_of_heat": 4.2}, {"branch": 1, "at": "q = (1/9, 1/9, 0)", "equivalent_wavevectors": 12, "frequency_cm-1": 24, "speed_km_per_s": 2.4, "lifetime_ps": 110, "percent_of_heat": 3.5}, {"branch": 1, "at": "q = (1/9, 0, 0)", "equivalent_wavevectors": 6, "frequency_cm-1": 16, "speed_km_per_s": 2.3, "lifetime_ps": 190, "percent_of_heat": 3.2}, {"branch": 3, "at": "q = (2/9, 2/9, 1/9)", "equivalent_wavevectors": 24, "frequency_cm-1": 100, "speed_km_per_s": 4.0, "lifetime_ps": 14, "percent_of_heat": 2.1}, {"branch": 3, "at": "q = (1/9, 1/9, 1/9)", "equivalent_wavevectors": 8, "frequency_cm-1": 59, "speed_km_per_s": 4.4, "lifetime_ps": 29, "percent_of_heat": 2.0}, {"branch": 3, "at": "q = (2/9, 1/9, 1/9)", "equivalent_wavevectors": 24, "frequency_cm-1": 85, "speed_km_per_s": 4.5, "lifetime_ps": 8.7, "percent_of_heat": 1.7}, {"branch": 3, "at": "q = (1/9, 1/9, 0)", "equivalent_wavevectors": 12, "frequency_cm-1": 50, "speed_km_per_s": 4.7, "lifetime_ps": 12, "percent_of_heat": 1.6}, {"branch": 1, "at": "q = (2/9, 1/9, 0)", "equivalent_wavevectors": 12, "frequency_cm-1": 38, "speed_km_per_s": 2.5, "lifetime_ps": 47, "percent_of_heat": 1.4}], "heat_capacity_weighted_anharmonic_linewidth_percent_of_frequency": 1.6, "cubic_forces_at_classical_thermal_displacements_percent_of_harmonic": 20, "four_phonon_percent_of_heat_carrying_phonons_scattering": 10, "tunnelling_percent_of_conductivity": 2}, "structure": {"cell": {"a": 5.03}, "sites": [["Pd", "4a", 0, 0, 0], ["N", "8c", 0.4304, 0.4304, 0.4304]], "relaxed_in": "r²SCAN", "starting_structure": "a calculated one from the Materials Cloud three-dimensional crystals database, as copied in the data set Massive Atomic Diversity"}, "ground_state": {"method": "r²SCAN", "program": "dft", "energy_above_hull_meV_per_atom": 433, "magnetic_order": "none"}, "notes_on_the_results": {"notes": ["The conductivity would be 154% higher without four-phonon scattering, and 5% lower in the relaxation-time approximation. The rise without four-phonon scattering is more than those collisions' share suggests, partly since it rests on modes with little other scattering, which are sampled coarsely.", "Our own correction for the longest sound waves, which phono3py's mesh samples poorly, gives 6% of the conductivity.", "Tunnelling isn't calculated again for the mean values without four-phonon scattering, with one isotope of each element and in grains, but is held at 0.36 W/(m K).", "By the fitted force constants, the lowest optical mode at Γ is 118 cm⁻¹, with 89% of its kinetic energy on Pd and 11% on N; and the lowest mode of the waves that double the cell, at X, is 80 cm⁻¹, moving the atoms mostly across the wavevector, with 84% of its kinetic energy on Pd and 16% on N.", "A separate calculation of its harmonic spectrum, by frozen waves, found no imaginary mode at its own wavevectors.", "The remaining notes are on the crystal's structure and ground state.", "Another structure of this formula, one from the Materials Project in space group Immm, lies 69 meV per atom below the crystal.", "The ground state's bands, in r²SCAN, touch or overlap only slightly, and that functional can close a real gap."]}, "run_times": {"this_property": ["Drawing of randomly displaced supercells: 1 s on 4 vCPUs (Intel Xeon).", "r²SCAN single point, 66 runs: from 15 s (36 atoms, 48 k-points) to 57 s (60 atoms, 60 k-points) on 16 vCPUs (AMD EPYC), summing to 31 min.", "phono3py and FourPhonon, phonon Boltzmann transport with three-phonon scattering and randomly sampled four-phonon processes, after a fit of force constants to given forces (12 atoms, 729 three-phonon q-points): 83 s on 16 vCPUs (AMD EPYC).", "Together these used 8.6 vCPU-hours."]}}